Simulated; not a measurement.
{"formula": "Ba3PtO4", "space_group": "I4/mmm", "property": "band gap", "method": {"name": "HSE06, without phonons or spin–orbit coupling, but for the values that name the coupling", "program": "dft", "known_error": "We have no test on such crystals, and in our tests on nine compounds of Pd, Pt or Ir without moments, none an oxide, fluoride or chloride, HSE06 missed the measured gap by 0.3 eV on average, either way."}, "notes": ["If this gap lies between the filled and the empty d levels of Pt, excitations within that shell can absorb light far below it.", "The change that spin–orbit coupling makes to the gap is from HSE06 made self-consistent with it.", "Coordinates of k are in the reciprocal axes of the conventional cell."], "structure": {"cell": {"a": 6.399, "c": 7.113}, "sites": [["Ba", "2a", 0, 0, 0], ["Ba", "4d", 0, 0.5, 0.25], ["Pt", "2b", 0, 0, 0.5], ["O", "8h", 0.2742, 0.2742, 0]], "relaxed_in": "r²SCAN", "starting_structure": "a calculated one from the Alexandria database"}, "values": {"band_gap_eV": 3.05, "gap_type": "indirect, but nearly direct", "valence_top_at": "zone-boundary point k = (0.5, 0.5, 0)", "conduction_bottom_at": "zone-boundary point k = (0.5, 0, 0.5)", "least_direct_gap_eV": 3.07, "least_direct_gap_at": "zone-boundary point k = (0.5, 0, 0.5)", "band_gap_with_spin_orbit_eV": 2.89, "gap_type_with_spin_orbit": "direct, or nearly so", "least_direct_gap_with_spin_orbit_eV": 2.89}, "ground_state": {"method": "r²SCAN", "program": "dft", "energy_above_hull_meV_per_atom": 44, "band_gap_eV": 2.11, "band_gap_with_spin_orbit_eV": 1.98, "magnetic_order": "none"}, "run_times": {"this_property": ["HSE06 single point with band energies, 2 runs (8 atoms, bands at 2 k-points): 14 s (4×4×4 k-mesh) and 14 s (3×3×3 k-mesh) on 16 vCPUs (Intel Xeon).", "HSE06+SOC single point with band energies (8 atoms, 3×3×3 k-mesh, bands at 2 k-points): 64 s on 16 vCPUs (Intel Xeon).", "Together these used 25 vCPU-minutes."]}}